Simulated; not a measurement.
{"formula": "Li3VO4", "space_group": "Pmn2_1", "property": "band gap", "method": {"name": "HSE06, without phonons or spin–orbit coupling, but for the values that name the coupling", "program": "dft"}, "notes": ["Coordinates of k are in the reciprocal axes of the conventional cell."], "values": {"band_gap_eV": 5.74, "gap_type": "indirect", "valence_top_at": "zone-boundary point k = (0, 0.5, 0)", "conduction_bottom_at": "zone-boundary point k = (0.5, 0, 0.5)", "least_direct_gap_eV": 5.81, "least_direct_gap_at": "zone-boundary point k = (0.5, 0, 0.5)", "band_gap_with_spin_orbit_eV": 5.74}, "structure": {"cell": {"a": 6.286, "b": 5.413, "c": 4.923}, "sites": [["Li", "2a", 0, 0.1675, 0], ["Li", "4b", 0.2475, 0.3322, 0.4996], ["V", "2a", 0, 0.8303, 0.4907], ["O", "2a", 0, 0.1313, 0.5988], ["O", "2a", 0, 0.8274, 0.1436], ["O", "4b", 0.2247, 0.6802, 0.6005]], "relaxed_in": "r²SCAN", "starting_structure": "a measured one from the Crystallography Open Database"}, "measured": ["The measured optical gap is about 3.87 eV, the absorption edge at a thickness of about 0.7 mm, at room temperature, by optical transmission, on a single crystal, taken here to be of the form with space group Pmn2_1 (Kim et al., Journal of Crystal Growth, 2003).", "A measured optical gap includes the effect of vibrations, which usually narrow it, by as much as 1 eV in the widest gaps. The exciton's binding lowers it too, and only some calculations include that. It can lie above a calculated one where the gap is indirect or forbidden, or where it is read from a Tauc plot, which depends on the kind of transition that is assumed."], "ground_state": {"method": "r²SCAN", "program": "dft", "energy_above_hull_meV_per_atom": 0, "band_gap_eV": 4.45, "magnetic_order": "none"}, "notes_on_the_results": {"notes": ["Spin–orbit coupling doesn't change the gap in r²SCAN on this structure, and so is taken not to change HSE06's."], "on_the_method": {"known_error": "In our tests on 35 oxides of early transition metals to which it gave over 4 eV, HSE06's gap was always wider than the measured one, mostly an edge of absorption, by 1.0 eV on average."}}, "run_times": {"this_property": ["HSE06 single point with band energies (16 atoms, 36 k-points, bands at 9 k-points): 23 s on 16 vCPUs (AMD EPYC).", "r²SCAN+SOC single point with band energies (16 atoms, 72 k-points, with a search for the band edges over many further k-points): 25 s on 16 vCPUs (AMD EPYC).", "Together these used 13 vCPU-minutes.", "Of these, the runs added for a study of the band edges with spin–orbit coupling (methods run: r²SCAN+SOC) used 6.7 vCPU-minutes.", "A calculation may also rest on runs that weren't added for it."]}}